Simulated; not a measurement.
{"formula": "SrPtZnAl", "space_group": "R3m", "property": "electric field gradients and quadrupole couplings", "method": {"name": "r²SCAN", "program": "dft", "known_error": "These runs use's own PAW data, which differ from the ground state's."}, "notes": ["The gradients are for atoms at rest. Vzz is the tensor's principal value of largest size. A coupling is the size of eQVzz/h, for the isotope's tabulated quadrupole moment Q (Stone, IAEA, INDC(NDS)-0833, 2021).", "Spin–orbit coupling is left out, which can move the gradients at and beside Pt. In our tests it moved some heavy elements' by next to nothing, and Bi's in Bi₂Se₃ by over half.", "We haven't compared a gradient at Pt with measurement, so the known error doesn't cover it."], "caution": "Some of these results are doubtful; see the notes after them.", "values": {"sites": {"Sr": {"Vzz_1e21_V_per_m2": -9.12, "asymmetry": 0.0, "isotope": "87Sr", "quadrupole_coupling_size_MHz": 67.3, "highest_NQR_line_MHz": 11.2}, "Pt": {"Vzz_1e21_V_per_m2": 23.6, "asymmetry": 0.0, "Vzz_axis": "along c"}, "Zn": {"Vzz_1e21_V_per_m2": 9.47, "asymmetry": 0.0, "isotope": "67Zn", "quadrupole_coupling_size_MHz": 27.9, "highest_NQR_line_MHz": 8.38}, "Al": {"Vzz_1e21_V_per_m2": 5.08, "asymmetry": 0.0, "isotope": "27Al", "quadrupole_coupling_size_MHz": 18.0, "highest_NQR_line_MHz": 5.4}}}, "structure": {"cell": {"a": 4.373, "c": 16.51}, "sites": [["Sr", "3a", 0, 0, 0], ["Pt", "3a", 0, 0, 0.1901], ["Zn", "3a", 0, 0, 0.8093], ["Al", "3a", 0, 0, 0.5186]], "relaxed_in": "r²SCAN", "starting_structure": "a calculated one from the Alexandria database"}, "ground_state": {"method": "r²SCAN", "program": "dft", "energy_above_hull_meV_per_atom": 7, "magnetic_order": "none"}, "notes_on_the_results": {"notes": ["By Löwdin's projections in the DFT code, Pt's d orbitals hold 9.16 electrons, and dxy + dx²−y² − (dxz + dyz)/2 − dz² is −0.09, with z along the axis of Vzz. These counts move charge from anions to cations, so they compare only between sites with like neighbours, and to about 0.03 electron. A positive imbalance makes Vzz more positive, but uneven p orbitals, which aren't counted, often outweigh it.", "The gradient at Pt is what is left of large parts that cancel.", "At Sr, Zn and Al, a coarser mesh of k-points may change the gradient by up to a quarter, or by 0.04 × 10²¹ V/m² where it is small."]}, "run_times": {"this_property": ["r²SCAN single point with electric field gradients (4 atoms, 12,800 k-points): 78 s on 4 vCPUs (Intel Xeon).", "r²SCAN single point with electric field gradients on a coarser k-mesh as a check (4 atoms, 5,324 k-points): 77 s on 4 vCPUs (Intel Xeon).", "r²SCAN single point (4 atoms, 2,560 k-points): 27 s on 4 vCPUs (AMD EPYC).", "Together these used 12 vCPU-minutes."]}}